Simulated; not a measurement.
{"formula": "NbVO4", "space_group": "P2/c", "property": "magnetic ordering temperature, exchange couplings and magnons", "method": {"name": "r²SCAN+U (U = 1 eV on V) fit to collinear orders' energies, with a classical Monte Carlo", "program": "The DFT code and UppASD 6.0.2", "known_error": "On oxides and fluorides with a U it was mostly too low, and came within a quarter of the measured ordering temperature for 7 of 9 in our first test but only 1 of 11 in a second, where it gave 0.1 to 2 times the measured one, and it was far too high for a ferromagnetic iodide."}, "notes": ["The couplings are from the energies of collinear orders, with the relaxed crystal held. 21 runs were made, in cells of up to 24 atoms. The k-meshes have 36 to 72 points.", "The magnons are from linear spin-wave theory without anisotropy.", "The Curie–Weiss temperature is much rougher than an ordering temperature, and can have the wrong sign where couplings compete.", "A coupling's neighbours are the number of such pairs that an atom of its first site has, on average.", "With the same couplings, quantum spins S would have mean-field and Curie–Weiss temperatures (S + 1)/S times as large as these classical ones.", "With a U the couplings and magnons may still be too strong. Classical spins order too low, which can hide that in the temperature.", "The remaining notes are on the crystal's structure and ground state.", "In our tests on oxides, the gap in r²SCAN with a U missed measured ones by 0.5 eV on average, and was about as often too wide as too narrow.", "r²SCAN+U can choose the wrong magnetic order, or give one to a crystal that really has none."], "structure": {"cell": {"a": 4.655, "b": 5.588, "c": 5.044, "beta": 91.82}, "sites": [["Nb", "2e", 0, 0.1814, 0.25], ["V", "2f", 0.5, 0.6566, 0.25], ["O", "4g", 0.2245, 0.1164, 0.5816], ["O", "4g", 0.2696, 0.3831, 0.0891]], "relaxed_in": "r²SCAN+U (U = 1 eV on V)", "starting_structure": "a calculated one from the Open Quantum Materials Database"}, "values": {"neel_temperature_K": 28, "mean_field_temperature_K": 57, "curie_weiss_temperature_K": -43, "model_keeps_the_order": true, "magnon_bandwidth_meV": 16, "fastest_magnon_speed_km_per_s": 5.2, "slowest_magnon_speed_km_per_s": 2.2, "mean_spins_with_what_they_induce_μB": {"V": 2.0}, "chief_couplings": [{"pair": "V–V", "distance_Å": 3.07, "neighbours": 2, "spins": "opposed", "J_meV": -5.79}, {"pair": "V–V", "distance_Å": 4.59, "neighbours": 2, "spins": "opposed", "J_meV": 0.06}, {"pair": "V–V", "distance_Å": 4.65, "neighbours": 2, "spins": "opposed", "J_meV": -0.74}, {"pair": "V–V", "distance_Å": 5.04, "neighbours": 2, "spins": "parallel", "J_meV": 0.3}, {"pair": "V–V", "distance_Å": 5.51, "neighbours": 2, "spins": "parallel", "J_meV": 0.42}, {"pair": "V–V", "distance_Å": 5.59, "neighbours": 2, "spins": "parallel", "J_meV": 0.11}, {"pair": "V–V", "distance_Å": 6.48, "neighbours": 2, "spins": "parallel", "J_meV": 0.09}, {"pair": "V–V", "distance_Å": 6.75, "neighbours": 2, "spins": "opposed", "J_meV": 0.12}, {"pair": "V–V", "distance_Å": 7.27, "neighbours": 4, "spins": "opposed", "J_meV": -0.06}]}, "ground_state": {"method": "r²SCAN+U", "program": "dft", "energy_above_hull_meV_per_atom": 0, "magnetic_order": "antiferromagnetic"}, "notes_on_the_results": {"notes": ["They are fitted to E = −Σ J e·e over pairs of unit vectors, so a positive J favours parallel spins. There are 9 couplings, out to 7.3 Å, which take in those of longer bonds. The fit has no separate term for 3 bonds within that reach, the shortest at 5.64 Å, so their couplings are either missing or taken in by others. The fit misses the energies by 0.05 meV per spin, where those energies span 13 meV per spin.", "All of one atom's couplings add up to: V +14.8 meV. In such a sum each counts as positive where it favours this order. In the model, parallel spins lie 13 meV per spin above this order, with the structure held.", "In the model this order is stable against every small turn, so no spiral, canting or other order lies lower."]}, "run_times": {"this_property": ["r²SCAN+U single point, 14 runs (spin-polarised): from 16 s (12 atoms, 72 k-points) to 52 s (24 atoms, 40 k-points) on 4 vCPUs (AMD EPYC), summing to 7.2 min.", "r²SCAN+U single point, 7 runs (24 atoms, spin-polarised): from 10 s (45 k-points) to 17 s (40 k-points) on 16 vCPUs (AMD EPYC), summing to 88 s.", "UppASD, classical Heisenberg Monte Carlo temperature scan with the model's ground state and spin waves (4 spins and 40 couplings per cell, supercells of some thousands of spins): 15 s on 16 vCPUs (Intel Xeon).", "Together these used 56 vCPU-minutes."]}}